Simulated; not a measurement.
{"formula": "La2S3", "space_group": "I-42d", "property": "Bader charges", "method": {"name": "r²SCAN+rVV10, with Bader's analysis of the density", "program": "our DFT code", "known_error": "In our tests on over 100 crystals, our DFT code's and VASP's mean charges of an element differed by 0.01 e in the median, and by about 0.3 e at most, in perchlorates, where our DFT code's match a calculation with all the electrons."}, "notes": ["A Bader charge is not an oxidation state: in a salt it's usually smaller, and in an alloy it also counts how the atoms share the space.", "Our own script averages the atoms' charges, and gives any maximum of the density on a bond between two like atoms of a non-metal or metalloid to those atoms.", "The remaining notes are on the crystal's structure and ground state.", "The gap in r²SCAN+rVV10 is typically 20 to 30% too narrow, by our tests."], "structure": {"cell": {"a": 8.738, "c": 26.106}, "sites": [["La", "8c", 0, 0, 0.1649], ["La", "8d", 0.3798, 0.25, 0.125], ["La", "16e", 0.1401, 0.241, 0.2887], ["S", "16e", 0.0712, 0.1762, 0.0668], ["S", "16e", 0.0727, 0.182, 0.3947], ["S", "16e", 0.0802, 0.1687, 0.7336]], "relaxed_in": "r²SCAN+rVV10", "starting_structure": "a calculated one from the Alexandria database"}, "values": {"mean_charges_e": {"La": 1.9, "S": -1.27}, "mean_basin_volumes_Å3": {"La": 20.4, "S": 27.8}}, "ground_state": {"method": "r²SCAN+rVV10", "program": "our DFT code", "energy_above_hull_meV_per_atom": 18, "magnetic_order": "none"}, "notes_on_the_results": {"notes": ["The remaining notes are on the crystal's structure and ground state.", "The crystal lies 18 meV per atom above another structure of this formula, a measured one (COD 1527122) in space group Pnma."]}, "run_times": {"this_property": ["Our DFT code, r²SCAN+rVV10 single point with Bader charges (40 atoms, 36 k-points): 54 s on 16 vCPUs (Intel Xeon)."]}}